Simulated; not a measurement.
{"formula": "Rb2SrNb6Cl18", "space_group": "R-3", "property": "relaxed structure and formation energy", "method": {"name": "r²SCAN+rVV10", "program": "dft"}, "notes": ["A learned potential took the relaxation's first steps, and DFT finished it. No distortion of lower symmetry was looked for, except any that an order of spins or orbitals brings, so the crystal may be unstable against one.", "The hull is built from a list of measured and predicted phases of these elements, in the same method. Most of those were relaxed by a learned potential and then loosely by DFT, which in a few left the potential's cell as it was.", "In our tests the cohesive energies of 22 transition metals missed by 0.4 eV per atom on average, and a compound carries its elements' errors in proportion.", "A label such as Cl1 counts that element's sites, in the structure's order.", "Our list of phases has no other structure of this formula, so none was compared.", "The gap of a halide in r²SCAN+rVV10 is typically 25 to 35% too narrow, by our tests."], "values": {"formation_energy_eV_per_atom": -1.897, "energy_above_hull_meV_per_atom": 0, "cohesive_energy_eV_per_atom": 4.41, "band_gap_eV": 1.2, "gap_is_direct": false, "least_direct_gap_eV": 1.21, "density_g_per_cm3": 3.69, "volume_Å3_per_atom": 24.26, "magnetic_order": "none", "dimensions_of_bonding": 3, "is_polar": false, "nearest_neighbours_Å": {"Nb–Cl": 2.46, "Sr–Cl": 2.88, "Rb–Cl": 3.33}, "neighbours": {"Rb": "12 Cl (3 at 3.33, 6 at 3.55 and 3 at 3.62 Å) [RbCl₁₂ anticuboctahedron]", "Sr": "6 Cl at 2.88 Å [SrCl₆ octahedron]", "Nb": "5 Cl (2 at 2.46, 2 at 2.47 and 1 at 2.61 Å) and 4 Nb (2 at 2.91 and 2 at 2.92 Å)", "Cl1": "2 Nb at 2.47 Å (72° apart) and 2 Rb at 3.55 and 3.62 Å", "Cl2": "1 Nb at 2.61 Å, 1 Sr at 2.88 Å and 1 Rb at 3.33 Å", "Cl3": "2 Nb at 2.46 Å (73° apart) and 1 Rb at 3.55 Å"}, "lowest_mixture_of_other_formulas": [{"formula": "RbNb4Cl11", "space_group": "Pmma", "share_of_atoms": 0.638, "formation_energy_eV_per_atom": -1.736, "structure_is_from": "the Materials Project"}, {"formula": "Rb2Nb3Cl9", "space_group": "C2/m", "share_of_atoms": 0.239, "formation_energy_eV_per_atom": -1.837, "structure_is_from": "the Materials Project"}, {"formula": "SrCl2", "space_group": "Pnma", "share_of_atoms": 0.111, "formation_energy_eV_per_atom": -2.932, "structure_is_by_analogy": true}, {"formula": "Nb", "share_of_atoms": 0.011}], "energy_above_that_mixture_meV_per_atom": -24}, "structure": {"cell": {"a": 9.348, "c": 25.963}, "sites": [["Rb", "6c", 0, 0, 0.2777], ["Sr", "3a", 0, 0, 0], ["Nb", "18f", 0.031, 0.1938, 0.5457], ["Cl", "18f", 0.0364, 0.2281, 0.3913], ["Cl", "18f", 0.0406, 0.2714, 0.9369], ["Cl", "18f", 0.0678, 0.2467, 0.1664]], "relaxed_in": "r²SCAN+rVV10", "before_relaxation": {"source": "a guess, made by putting other elements into another crystal's structure, and relaxing or resizing it with learned potentials", "space_group": "R-3", "cell": {"a": 9.45, "c": 26.252}, "sites": [["Rb", "6c", 0, 0, 0.2755], ["Sr", "3a", 0, 0, 0], ["Nb", "18f", 0.0309, 0.192, 0.5452], ["Cl", "18f", 0.036, 0.2257, 0.3923], ["Cl", "18f", 0.036, 0.2693, 0.9365], ["Cl", "18f", 0.0688, 0.2509, 0.1661]]}}, "notes_on_the_results": {"notes": ["Through its 6 Cl, Sr shares corners with 6 Nb. Through its 5 Cl, Nb shares corners with 1 Sr and 4 Nb (Nb–Cl–Nb 72 to 73°). That count leaves out Rb.", "The formation energy is relative to bcc Rb, fcc Sr (ferromagnetic in r²SCAN+rVV10, unlike the real metal; the moments lower that metal by about 8 meV per Sr atom), bcc Nb and Cl₂ molecules.", "The SrCl₂ in the mixture lies 9 meV per atom below a measured form, which is in space group Fm-3m (COD 1541509).", "The relaxed crystal is itself among the listed phases, one built by analogy with a form of K₂SrNb₆Cl₁₈.", "No lower state came from starting with parallel or opposed spins.", "The band gap is indirect, from the zone-boundary point k = (0, 0, 1.5) to a point near k = (0.22, −0.12, 0.97). At their nearest, the two edges' k-points lie 0.20 Å⁻¹ apart. The least direct gap lies at a point near k = (0, 0.05, 1.32). Here k is in the reciprocal axes of the conventional cell."], "on_the_method": {"known_error": "On compounds with a large volume per atom in our tests, it missed measured formation enthalpies by 0.06 eV per atom and volumes by 1.7% on average. Its competing phases and elements may have used any of our builds. Put on one zero, their energies agreed within 0.13 meV per atom in nine of ten, but about one magnetic run in fifty ended in another state."}}, "run_times": {"relaxation_and_ground_state": ["The learned potential PET-MAD, first guess at the structure, which DFT may not use (27 atoms): 12 s on 4 vCPUs (AMD EPYC).", "r²SCAN+rVV10 single point, 3 runs (27 atoms): from 13 s (16 k-points, spin-polarised) to 17 s (16 k-points, spin-polarised, light settings) on 16 vCPUs (AMD EPYC), summing to 43 s.", "r²SCAN+rVV10 single point (27 atoms, 16 k-points, light settings): 7 s on 4 vCPUs (AMD EPYC).", "r²SCAN+rVV10 relaxation (27 atoms, 16 k-points, 6 steps): 17 s on 16 vCPUs (Intel Xeon).", "r²SCAN+rVV10 single point with band energies, 3 runs (27 atoms, 16 k-points): from 9 s (bands at 39 k-points) to 13 s (bands at 26 k-points) on 16 vCPUs, summing to 33 s.", "Together these used 26 vCPU-minutes."]}}